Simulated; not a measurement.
{"material": "amorphous As₁₃Se₄₈Te₃₉", "nominal_atomic_percent": {"As": 13.0, "Se": 48.0, "Te": 39.0}, "how_its_cells_were_made": "A learned potential (a NEP) cooled 6 melts of about 100 atoms (starting temperature 1200 K) at 0.7 K/ps, under 0.3 GPa, and another, PET-MAD, annealed them. VASP, in r²SCAN+rVV10 without spin, then relaxed each glass's atoms and volume at 0 K. The melts were cooled under a load, which was chosen to bring six trial glasses near their measured densities. So fast a quench leaves more disorder than a real glass has, and the composition may really crystallise or unmix.", "cell": "Number 3 of 6. One cell's values scatter about the glass's.", "atoms_in_the_cell": {"As": 12, "Se": 47, "Te": 38}, "structure": {"method": "A learned potential's quench, last relaxed in r²SCAN+rVV10 by our DFT code.", "cubic_cell_side_angstrom": 14.563, "positions_angstrom": {"As": [[4.2, 7.75, 2.24], [0.45, 11.94, 11.9], [10.5, 14.55, 13.32], [6.36, 13.62, 8.34], [11.94, 4.67, 5.88], [12.19, 1.39, 4.47], [1.88, 13.88, 9.55], [3.06, 2.61, 3.51], [4.23, 12.03, 5.81], [8.92, 11.98, 6.91], [2.96, 9.08, 13.4], [12.66, 9.86, 13.94]], "Se": [[3.89, 0.71, 4.72], [4.88, 9.36, 11.93], [1.06, 14.28, 11.8], [8.27, 5.72, 5.35], [2.43, 6.23, 7.97], [8.47, 1.15, 13.91], [1.28, 3.47, 13.07], [5.12, 1.16, 8.28], [11.4, 7.28, 11.51], [1.44, 1.34, 2.23], [2.0, 2.58, 7.34], [5.5, 8.18, 6.01], [8.38, 5.54, 13.87], [4.71, 1.77, 12.06], [13.01, 12.7, 10.75], [9.62, 4.07, 6.28], [13.3, 13.83, 4.97], [1.57, 3.65, 5.29], [6.58, 0.82, 2.73], [6.61, 13.35, 10.7], [2.96, 9.97, 5.74], [14.33, 13.81, 8.3], [3.35, 7.03, 0.08], [10.01, 0.37, 4.54], [2.09, 12.08, 0.34], [0.68, 14.46, 6.08], [14.45, 8.36, 14.2], [14.49, 13.07, 0.49], [0.24, 4.37, 11.1], [8.61, 10.01, 2.97], [12.1, 1.92, 10.43], [9.23, 11.87, 14.29], [7.24, 4.82, 10.31], [6.25, 11.0, 4.94], [0.55, 9.56, 8.44], [9.57, 11.43, 10.48], [7.66, 12.91, 4.99], [12.5, 2.45, 6.64], [14.32, 2.52, 9.79], [5.4, 2.08, 1.17], [10.79, 10.83, 5.97], [4.66, 11.88, 8.2], [14.13, 8.95, 10.45], [10.46, 13.75, 7.57], [5.22, 5.7, 2.96], [2.11, 11.55, 10.15], [10.83, 8.44, 0.1]], "Te": [[3.41, 13.19, 2.24], [8.97, 1.12, 8.19], [11.86, 10.66, 9.61], [10.62, 5.25, 12.67], [3.8, 7.72, 9.86], [10.84, 8.68, 2.63], [5.89, 1.77, 5.94], [6.75, 6.53, 8.42], [4.16, 6.16, 5.51], [6.5, 7.24, 12.71], [2.0, 7.07, 3.67], [9.64, 3.85, 10.27], [12.32, 1.91, 13.04], [8.39, 9.49, 11.93], [9.18, 1.22, 2.09], [7.91, 9.04, 9.19], [10.95, 4.3, 2.47], [6.82, 13.03, 14.21], [9.7, 8.46, 5.99], [1.67, 7.47, 11.66], [0.56, 10.73, 5.03], [3.67, 4.09, 8.59], [9.46, 12.37, 2.23], [4.19, 0.25, 14.25], [7.12, 8.62, 0.57], [12.94, 5.95, 8.04], [8.22, 0.92, 10.86], [0.57, 9.39, 2.53], [11.76, 0.14, 1.08], [3.79, 3.95, 12.94], [10.49, 7.61, 8.65], [14.05, 8.12, 6.41], [12.97, 11.28, 1.7], [5.41, 10.79, 0.83], [8.47, 5.44, 2.71], [12.93, 6.34, 2.77], [14.36, 3.32, 2.47], [14.34, 5.47, 0.54]]}}, "density": {"method": "The volume that VASP's r²SCAN+rVV10 gave after the learned potential's quench.", "known_error": "It was about 4% under the measured density in 32 chalcogenide glasses and films.", "g_per_cm3": 5.09}, "thermal_conductivity": {"method": "Calculated by the harmonic theory of Allen and Feldman, in r²SCAN+rVV10 without spin, by our plane-wave PAW DFT code. That relaxed the cell's atoms again at its volume, to 0.003 eV/Å, and found its force constants by perturbation theory, at 300 eV and Γ. They were interpolated to 4×4×4 wavevectors. The long-ranged forces of the Born charges are left out in this cell, where the filled and empty levels at that k-point, which may be a defect's, lie within 0.5 eV, and the levels there are smeared by 0.05 eV. A mode's diffusivity sums its couplings to the others by the heat flux, and we gave that sum's delta function a Gaussian's standard deviation of 0.32 meV, which is four spacings of the lower half of the modes. The modes have Bose–Einstein statistics, and the structure is frozen at every temperature. Anharmonicity, the long free paths of sound waves, any electrons' heat and a film's interfaces are left out.", "known_error": "It usually reads low, and it failed its check on changes. For about 35 chalcogenide glasses and films at room temperature, it gave a median of about 0.75 of the measured value, and 0.6 to 1.15 for eight in ten. Most bulk selenides read about 0.7, as did Ge₂Sb₂Te₅, the best-measured film, while one laboratory's films and two Te-rich glasses mostly read high. It followed the changes among bulk Ge–Ga–Se glasses, but among like tellurides it did worse than assuming none. Other temperatures are unchecked, and many such glasses soften or crystallise below 600 K.", "at_300_k_w_per_m_k": 0.147, "along_x_y_and_z_at_300_k_w_per_m_k": [0.154, 0.131, 0.155], "by_temperature_w_per_m_k": {"100 K": 0.138, "150 K": 0.143, "200 K": 0.145, "250 K": 0.146, "300 K": 0.147, "400 K": 0.147, "500 K": 0.148, "600 K": 0.148}}, "run_times": ["r²SCAN+rVV10 relaxation, perturbation theory and Allen–Feldman sums in our DFT code (97 atoms): 960 s on 16 vCPUs (AMD EPYC)."]}